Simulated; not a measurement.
{"formula": "Ni5AlP2", "space_group": "Immm", "property": "relaxed structure and formation energy", "method": {"name": "r²SCAN", "program": "dft", "known_error": "On compounds other than oxides and halides in our tests, it missed measured formation enthalpies by 0.06 eV per atom and volumes by 1.6% on average. Its competing phases and elements may have used any of our builds. Put on one zero, their energies agreed within 0.13 meV per atom in nine of ten, but about one magnetic run in fifty ended in another state."}, "notes": ["A learned potential took the relaxation's first steps, and DFT finished it. No distortion of lower symmetry was looked for, except any that an order of spins or orbitals brings, so the crystal may be unstable against one.", "The hull is built from a list of measured and predicted phases of these elements, in the same method. Most of those were relaxed by a learned potential and then loosely by DFT, which in a few left the potential's cell as it was.", "In our tests the cohesive energies of 22 transition metals missed by 0.4 eV per atom on average, and a compound carries its elements' errors in proportion.", "The states at the Fermi level are averaged over about 0.1 eV.", "A label such as Ni1 counts that element's sites, in the structure's order.", "The formation energy is relative to ferromagnetic fcc Ni, fcc Al and black P (measured enthalpies usually start from red P or else from white P, which lies higher).", "Our list of phases has no other structure of this formula, so none was compared."], "values": {"formation_energy_eV_per_atom": -0.48, "energy_above_hull_meV_per_atom": 82, "cohesive_energy_eV_per_atom": 4.68, "band_gap_eV": 0.0, "states_at_fermi_level_per_eV_per_atom": 0.57, "unenhanced_sommerfeld_coefficient_mJ_per_K2_per_mol_of_atoms": 1.34, "density_g_per_cm3": 6.77, "volume_Å3_per_atom": 11.73, "magnetic_order": "none", "dimensions_of_bonding": 3, "is_polar": false, "nearest_neighbours_Å": {"Ni–P": 2.18, "Ni–Al": 2.52}, "neighbours": {"Ni1": "2 P at 2.18 Å (180° apart), 2 Al at 2.52 Å and 8 Ni at 2.54 Å", "Ni2": "3 P (1 at 2.18 and 2 at 2.30 Å), 5 Ni (1 at 2.50, 3 at 2.54 and 1 at 2.72 Å) and 2 Al at 2.56 Å", "Al": "10 Ni (2 at 2.52 and 8 at 2.56 Å)", "P": "7 Ni (3 at 2.18 and 4 at 2.30 Å)"}, "shortest_distances_of_other_pairs_Å": {"Al–Al": 3.5}, "lowest_mixture_of_other_formulas": [{"formula": "Ni2P", "space_group": "Fm-3m", "share_of_atoms": 0.75, "formation_energy_eV_per_atom": -0.524, "structure_is_from": "Alexandria"}, {"formula": "NiAl", "space_group": "Pm-3m", "share_of_atoms": 0.25, "formation_energy_eV_per_atom": -0.676, "structure_is_from": "the Materials Project"}], "energy_above_that_mixture_meV_per_atom": 82}, "structure": {"cell": {"a": 3.505, "b": 5.044, "c": 10.618}, "sites": [["Ni", "2a", 0, 0, 0], ["Ni", "8l", 0, 0.2522, 0.3722], ["Al", "2d", 0.5, 0, 0.5], ["P", "4i", 0, 0, 0.2051]], "relaxed_in": "r²SCAN", "before_relaxation": {"source": "a calculated one from the Alexandria database", "space_group": "Immm", "cell": {"a": 3.536, "b": 5.093, "c": 10.711}, "sites": [["Ni", "2a", 0, 0, 0], ["Ni", "8l", 0, 0.2517, 0.3719], ["Al", "2d", 0.5, 0, 0.5], ["P", "4i", 0, 0, 0.2051]]}}, "notes_on_the_results": {"notes": ["Through its 2 P, Ni1 shares corners with 12 Ni (Ni–P–Ni 69 to 144°). Through its 3 P, Ni2 shares edges with 3 Ni, and corners with 12 Ni (Ni–P–Ni 69 to 144°). That count leaves out Al.", "The Ni₂P in the mixture lies 33 meV per atom below a measured form, which is in space group P-62m (COD 1537576).", "No lower state came from starting with parallel or opposed spins."]}, "run_times": {"relaxation_and_ground_state": ["The learned potential PET-OMat, first guess at the structure, which DFT may not use (8 atoms): 10 s on 4 vCPUs (AMD EPYC).", "r²SCAN single point, 11 runs: from 7 s (8 atoms, 320 k-points, light settings) to 35 s (16 atoms, 160 k-points, spin-polarised, light settings) on 4 vCPUs (Intel Xeon), summing to 3.8 min.", "r²SCAN relaxation, 2 runs (8 atoms): 10 s (432 k-points, 5 steps) and 17 s (960 k-points, 4 steps) on 16 vCPUs (Intel Xeon).", "r²SCAN single point with band energies (8 atoms, 480 k-points, bands at 408 k-points): 7 s on 16 vCPUs (Intel Xeon).", "Together these used 25 vCPU-minutes."]}}